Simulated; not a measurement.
{"film": "amorphous In–Ga–Zn oxide (In:Ga:Zn = 2:1:2)", "defect": "one added H", "method": "Plane-wave PAW DFT in VASP 6.6.1, with the potentials In_d, Ga_d_GW, Zn, O and H, at 450 eV, in a periodic amorphous cell of about 72 metal atoms, made self-consistent at the one k-point (¼, ¼, ¼). Each run begins with a rough one in PBEsol, which in a charged cell gives a BRMIX warning, as it starts from neutral atoms. Every run is a single point at a structure that r²SCAN relaxed in our DFT code, in a cell that a learned potential had quenched. A defect's structure is a minimum from a search about one site. It needn't be the lowest there, nor its charge the stable one. The cell has one defect for about 100 O, and a uniform background cancels any charge. Its O are matched to the perfect film's by the least movement, which also names any vacant site, and a distance from the defect is from the nearest of that site and its H. r²SCAN and LAK are meta-GGAs, and HSE06 is a screened hybrid. A shift is a core electron's binding energy, as XPS sees it, less its element's mean in the perfect cell. An initial-state shift has no hole, and is that of the depth of r²SCAN's 1s level, for the metals too. A shift with the hole comes from the cost in total energy of taking an electron from one atom's O 1s, In 3d, Ga 2p or Zn 2p shell and out of the cell, while the valence electrons relax, without spin, and the atoms and the other core electrons are held. That cost less the 1s level's depth is set against its mean over eight O, or two atoms of that metal, drawn at random from the perfect cell, and the difference is added to the initial-state shift. A defect's cell is aligned with the perfect one on the levels of the half of the atoms that lie furthest from the defect. The atoms described are any hydroxyl's O, the nearest metal to any H on metal and, where electrons are trapped, the nearby metal or pair of metals whose spheres gain most s electrons in r²SCAN. Beside an H, those must also match the metals that hold the electrons in our DFT code. If that leaves no O or no metal, the most changed one is added, which is that within 4 Å whose 1s level the defect moves most, up or down. In, Ga and Zn count as bonded to O within 2.65, 2.35 and 2.5 Å, and to H within 2.45, 2.2 and 2.25, and H to O within 1.3.", "film's_making": "The film is modelled by 7 cubic, periodic and stoichiometric cells of 161 atoms, with no surface and no hydrogen of their own. A learned potential cooled each from a melt, at 10 K/ps from 1,900 to 700 K, at no pressure. 1 more of this film's cells was dropped for beginning to crystallise. r²SCAN relaxed the cells to zero pressure, though a cube keeps a shear stress of about 1 GPa, and aged them: it put a vacancy (neutral, and +2) or a proton at each O, or a hydride beside each metal atom, relaxed, undid that and relaxed again, and kept any form that was over 0.04 eV lower with no O–O or metal–metal bond. A wider search can still find lower ones. A sputtered or ALD film isn't made so, and its structure may differ.", "known_errors": "An initial-state shift can have the wrong sign beside a defect: in our first 450 or so defects, r²SCAN's hole added 0.4 to 1.0 eV at a hydroxyl, and took 0.3 to 1.0 eV from a metal with trapped electrons, 0.2 ± 0.1 from a hydride's metal and 0.1 ± 0.2 from an O beside a vacancy. Beside a charged defect that was alone, with no free carriers, the shifts would be roughly 0.2 eV higher for each positive charge and lower for each negative one, which can be 100% of them, and that isn't added. The few drawn atoms leave the zero of the shifts with a hole unsure by about 0.04 eV, or 8% of a shift of 0.5 eV. In five defects' cells, a cutoff of 600 eV or four k-points moved r²SCAN's shifts by at most 0.01 eV, or 2% of their mean size. Between gases, such shifts were within about 5% of those of PySCF with all electrons, though each metal had only two or three gases. No larger cell was tried, and no second code has repeated a film.", "lab_check": "Against hydroxyls' measured O 1s shifts in eight crystalline hydroxides and oxyhydroxides, r²SCAN's were 14% (0.16 eV) off on average, mostly too small, which passes our bar of 25%. LAK's and HSE06's were 12% off. In amorphous InGaZnO₄, ZnGa₂O₄ and ZnAl₂O₄, seven separations of O 1s from a metal's line, less the same in that metal's own oxide, were 92% (0.23 eV) off in r²SCAN, which misses that bar, though the sources themselves scatter by 0.1 to 0.3 eV. The shifts of metal–metal bonds in GaSe and InSe had the right sign and were 33% too small, but are too few for a test. No shift at a vacancy or a hydride was checked.", "series": "XPS shifts: added H atoms in amorphous In–Ga–Zn oxide (In:Ga:Zn = 2:1:2)", "cell": {"name": "cell 7, site 71", "atoms_with_no_defect": "In28 Ga14 Zn28 O91", "side_Å": 12.69, "film's_density_g/cm³": 6.03}, "charge": "+1", "hydrogen_is": "a hydroxyl", "atoms_within_4_Å_of_the_defect_or_described_below,_by_their_numbers_in_this_cell,_xyz_in_Å": "H 161: 0.00 0.00 0.00; O 87: -0.62 0.11 0.78; O 144: 0.94 0.01 -1.38; Zn 50: 0.24 -1.81 -1.69; Ga 37: -0.27 -1.26 2.19; Zn 52: -0.34 1.42 -2.09; O 71: 1.40 -0.33 2.21; O 135: 0.76 -2.57 -0.04; In 26: 0.92 1.64 1.97; In 19: -2.02 1.71 0.65; O 92: -2.19 1.18 -1.46; O 103: -0.01 2.82 -0.82; O 111: -1.54 -2.48 1.53; Zn 64: -2.54 -0.58 -2.04; Ga 38: 2.55 -2.35 0.02; O 110: -0.96 2.43 2.34; O 133: 2.57 2.30 0.82; O 72: -1.39 -1.96 -2.75; Zn 51: 1.89 3.13 -0.85; In 7: 2.05 0.19 -3.15; Zn 49: 3.68 1.05 -0.21; O 81: 3.78 -0.83 0.02; O 88: -1.13 -0.46 3.74; O 122: -0.08 0.82 -3.88", "about_this_form": ["The film doesn't go back once this defect is undone, so its changes include a lasting rearrangement."], "atoms": [{"line": "O 1s of atom 87", "is": "a hydroxyl's O", "neighbours_(and_how_many_O_each_metal_has)": "Ga at 2.00 Å (5 O), In at 2.13 Å (5 O), In at 2.47 Å (5 O); H at 1.000 Å", "from_the_defect_Å": 1.0, "in_the_perfect_film": "Ga at 1.93 Å (5 O), Zn at 2.00 Å (4 O), In at 2.10 Å (5 O)", "moved_from_there_Å": 0.73, "initial-state_shift_in_r²SCAN_eV": 0.43, "of_which_the_change_from_the_perfect_film_eV": 0.81, "shift_with_the_hole_eV": {"r²SCAN": 0.98, "LAK": 1.11, "HSE06": 0.98}}, {"line": "In 3d of atom 7", "is": "the most changed metal within 4 Å", "neighbours": "O at 2.10, 2.10, 2.15, 2.27, 2.34 and 2.34 Å; nearest metal Zn at 2.89 Å", "from_the_defect_Å": 3.76, "in_the_perfect_film": "O at 2.08, 2.10, 2.10, 2.19, 2.36 and 2.43 Å; nearest metal Zn at 2.89 Å", "moved_from_there_Å": 0.08, "initial-state_shift_in_r²SCAN_eV": -0.1, "of_which_the_change_from_the_perfect_film_eV": 0.45, "shift_with_the_hole_eV": {"r²SCAN": -0.09, "LAK": -0.1, "HSE06": -0.12}}], "other_atoms_within_4_Å": {"columns": "the atom (and its neighbours), its distance from the defect in Å, its initial-state shift in r²SCAN, and the change in that from the perfect film, in eV", "rows": ["O 144 (InZn2) 1.67 -0.68 0.09", "Zn 50 (4 O) 2.49 -0.03 0.29", "Ga 37 (5 O) 2.54 -0.19 0.16", "Zn 52 (4 O) 2.55 -0.30 -0.09", "O 71 (In2Ga) 2.63 -0.34 -0.17", "O 135 (InGaZn) 2.68 0.11 0.30", "In 26 (5 O, was 4 O) 2.72 0.18 -0.14", "In 19 (5 O) 2.73 -0.08 0.07", "O 92 (InZn3) 2.88 -0.03 0.04", "O 103 (InZn2) 2.94 -0.15 -0.15", "O 111 (In3Ga) 3.29 -0.01 0.19", "Zn 64 (4 O) 3.31 -0.18 0.09", "Ga 38 (4 O) 3.47 -0.13 -0.21", "O 110 (In2Zn) 3.51 0.07 -0.21", "O 133 (InGaZn2) 3.55 0.44 -0.04", "O 72 (InZn3) 3.65 0.18 0.13", "Zn 51 (4 O) 3.76 0.02 -0.10", "Zn 49 (4 O) 3.83 0.26 -0.03", "O 81 (InGaZn2) 3.87 0.31 -0.18", "O 88 (InGaZn2) 3.93 -0.14 -0.11", "O 122 (InZn3) 3.97 -0.41 0.14"]}, "initial-state_shifts_in_r²SCAN_of_the_cell's_90_O_other_than_a_hydroxyl's": {"mean_change_from_the_perfect_film_of_the_12_within_4_Å_eV": 0.0, "greatest_eV": {"here": 0.9, "at_the_same_sites_in_the_perfect_film": 0.9}, "number_over_+0.8_eV": {"here": 1, "at_the_same_sites_in_the_perfect_film": 1}}, "rough_addition_to_the_shifts_beside_the_defect_if_it_were_alone,_with_no_background_or_free_carriers,_as_a_point_charge_in_the_film's_calculated_static_permittivity_eV": 0.2, "mean_seconds_for_one_hole_on_16_vCPUs,_with_the_last_two_starting_from_r²SCAN's_orbitals": {"the start in PBEsol": 249, "r²SCAN": 420, "LAK": 487, "HSE06": 2840}, "run_times": ["r²SCAN ground state, with core levels and field gradients, in VASP, 2 runs (161 to 162 atoms): 661 to 686 s each on 16 vCPUs (AMD EPYC).", "single points with a core hole in r²SCAN, then LAK, then HSE06, in VASP, 2 runs (162 atoms): 3,266 to 4,729 s each on 16 vCPUs (AMD EPYC, Intel Xeon).", "LAK ground state, with core levels and field gradients, in VASP (162 atoms): 944 s on 16 vCPUs (AMD EPYC).", "HSE06 ground state, with core levels and field gradients, in VASP (162 atoms): 3,560 s on 16 vCPUs (AMD EPYC)."]}